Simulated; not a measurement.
{"formula": "K2CeCdO4", "space_group": "P2/m", "property": "refractive index and optical absorption", "method": {"name": "r²SCAN by independent particles, moved to HSE06's gap, without excitons, local fields, phonons or spin–orbit coupling", "program": "dft", "known_error": "In our tests on 54 crystals with direct gaps over 1.2 eV, it missed the refractive index measured below the gap by 3% on average, while Abbe numbers were about a quarter too high, and absorption near the edge was often only half the measured."}, "notes": ["r²SCAN misplaces the f levels of Ce, so the transitions from or to them are unreliable.", "The onsets share the error of HSE06's gap. In our three tests on gaps that end in an empty f level, HSE06 without spin–orbit coupling lay 0 to 1.1 eV above the measured optical gap.", "Coordinates of k are in the reciprocal axes of the conventional cell.", "The remaining notes are on the crystal's structure and ground state.", "The gap of an oxide of Zn, Cd, In or tetravalent Sn in r²SCAN is often half the real one."], "caution": "Some of these results are doubtful; see the notes after them.", "structure": {"cell": {"a": 5.881, "b": 3.546, "c": 6.525, "beta": 108.47}, "sites": [["K", "1a", 0, 0, 0], ["K", "1e", 0.5, 0.5, 0], ["Ce", "1f", 0, 0.5, 0.5], ["Cd", "1g", 0.5, 0, 0.5], ["O", "2m", 0.214, 0, 0.6962], ["O", "2n", 0.2534, 0.5, 0.3094]], "relaxed_in": "r²SCAN", "starting_structure": "a calculated one from the Alexandria database"}, "values": {"refractive_index_at_long_wavelengths": 1.91, "electronic_permittivity": 3.63, "refractive_index_at_589_nm": 1.95, "refractive_index_at_589_nm_by_polarisation": {"at 36° from c": 1.85, "along b": 1.98, "at 18° from a": 2.02}, "birefringence_at_long_wavelengths": 0.142, "birefringence_at_589_nm": 0.162, "abbe_number": 26, "onset_of_direct_absorption_at_1_per_μm_eV": 3.97, "onset_above_band_gap_eV": 0.16, "onset_of_direct_absorption_at_10_per_μm_eV": 4.33, "direct_absorption_at_589_nm_per_μm": 0, "efficiency_of_an_ideal_solar_cell_0.5_μm_thick_by_direct_absorption_percent": 0.0}, "ground_state": {"method": "r²SCAN", "program": "dft", "energy_above_hull_meV_per_atom": 23, "magnetic_order": "none"}, "notes_on_the_results": {"notes": ["Every transition is moved up by 1.58 eV, which makes the least direct gap 3.87 eV, as in HSE06. The band gap in HSE06 is 3.82 eV, and without phonons nothing is absorbed between the two.", "The transition across r²SCAN's least direct gap, at the zone-boundary point k = (0.5, 0, 0), is forbidden or nearly so: its Kane energy 2|p|²/m is under 0.01 eV. No transition at that point up to 3.0 eV higher has a mean Kane energy of 1 eV.", "Some polarisation reaches 1 per μm at 3.95 eV, and at 4.27 eV all of them do, a spread of 0.32 eV. The first polarisation lies along b and the last at 4° from c, 90° apart.", "Up to 11 eV, the mean ε₂, smoothed by 0.1 eV, has peaks of 1.5 at 4.9 eV, 4.9 at 6.2 eV, 3.2 at 7.2 eV and 3.5 at 9.3 eV.", "Spin–orbit coupling, which is left out, narrows the band gap by 0.07 eV, and may move the onsets by as much."]}, "run_times": {"this_property": ["HSE06 single point with band energies (8 atoms, 80 k-points, bands at 5 k-points): 76 s on 16 vCPUs (Intel Xeon).", "r²SCAN single point with independent-particle optics (8 atoms, 140 k-points, 70-point k-mesh for the optics, 77 bands, k·p interpolation between the k-points): 47 s on 4 vCPUs (Intel Xeon).", "r²SCAN single point with independent-particle optics (8 atoms, 140 k-points, 1 k-point for the optics, 25 empty bands): 22 s on 4 vCPUs (Intel Xeon).", "Together these used 25 vCPU-minutes."]}}